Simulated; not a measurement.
{"formula": "V3NiAu", "space_group": "I4mm", "property": "relaxed structure and formation energy", "method": {"name": "r²SCAN", "program": "our DFT code", "known_error": "On magnetic metals in our tests, it missed measured formation enthalpies by 0.08 eV per atom and volumes by 2% on average. Its competing phases and elements may have used any of our builds. Put on one zero, their energies agreed within 0.13 meV per atom in nine of ten, but about one magnetic run in fifty ended in another state."}, "notes": ["A learned potential took the relaxation's first steps, and DFT finished it. No distortion of lower symmetry was looked for, except any that an order of spins or orbitals brings, so the crystal may be unstable against one.", "The values with spin–orbit coupling rest on a further run, with no atom moved and the spins started along c. All the others leave it out. In our tests on six compounds, our DFT code and VASP differed by 0.01 eV per atom on average in the coupling's effect on the formation energy.", "The hull is built from a list of measured and predicted phases of these elements, in the same method. Most of those were relaxed by a learned potential and then loosely by DFT, which in a few left the potential's cell as it was.", "In our tests the cohesive energies of 22 transition metals missed by 0.4 eV per atom on average, and a compound carries its elements' errors in proportion.", "The states at the Fermi level are averaged over about 0.1 eV.", "A label such as V1 counts that element's sites, in the structure's order.", "The formation energy is relative to bcc V, ferromagnetic fcc Ni and fcc Au.", "Our list of phases has no other structure of this formula, so none was compared.", "r²SCAN can give a metal moments that are too large, or that the real one lacks, and can choose the wrong order."], "values": {"formation_energy_eV_per_atom": -0.128, "energy_above_hull_meV_per_atom": 45, "cohesive_energy_eV_per_atom": 4.55, "band_gap_eV": 0.0, "states_at_fermi_level_per_eV_per_atom": 0.82, "unenhanced_sommerfeld_coefficient_mJ_per_K2_per_mol_of_atoms": 1.92, "density_g_per_cm3": 10.0, "volume_Å3_per_atom": 13.56, "magnetic_order": "antiferromagnetic", "kind_of_order_is_decided_in_this_method": true, "net_moment_μB_per_formula_unit": 0.0, "formation_energy_with_spin_orbit_eV_per_atom": -0.142, "band_gap_with_spin_orbit_eV": 0.0, "states_at_fermi_level_with_spin_orbit_per_eV_per_atom": 0.81, "dimensions_of_bonding": 3, "is_polar": true, "nearest_neighbours_Å": {"V–Ni": 2.47, "V–V": 2.56, "Ni–Au": 2.69}, "neighbours": {"V1": "9 V (4 at 2.56, 1 at 2.86 and 4 at 3.04 Å) and 4 Au at 2.71 Å", "V2": "4 Ni at 2.47 Å, 9 V (4 at 2.60, 1 at 2.86 and 4 at 3.04 Å) and 1 Au at 2.82 Å", "V3": "12 V (4 at 2.56, 4 at 2.60 and 4 at 3.04 Å), 1 Ni at 2.68 Å and 1 Au at 3.04 Å", "Ni": "5 V (4 at 2.47 and 1 at 2.68 Å) and 4 Au at 2.69 Å", "Au": "4 Ni at 2.69 Å, 6 V (4 at 2.71, 1 at 2.82 and 1 at 3.04 Å) and 4 Au at 3.04 Å"}, "shortest_distances_of_other_pairs_Å": {"Ni–Ni": 3.04}, "lowest_mixture_of_other_formulas": [{"formula": "V3Ni", "space_group": "Pm-3n", "share_of_atoms": 0.533, "formation_energy_eV_per_atom": -0.17, "structure_is_from": "the Materials Project"}, {"formula": "VAu2", "space_group": "Immm", "share_of_atoms": 0.3, "formation_energy_eV_per_atom": -0.168, "structure_is_from": "the Materials Project"}, {"formula": "V3Ni2", "space_group": "P2/m", "share_of_atoms": 0.167, "formation_energy_eV_per_atom": -0.192, "structure_is_from": "the Materials Project"}], "energy_above_that_mixture_meV_per_atom": 45}, "structure": {"cell": {"a": 3.04, "c": 14.673}, "sites": [["V", "2a", 0, 0, 0], ["V", "2a", 0, 0, 0.1947], ["V", "2a", 0, 0, 0.5945], ["Ni", "2a", 0, 0, 0.7769], ["Au", "2a", 0, 0, 0.3871]], "relaxed_in": "r²SCAN", "before_relaxation": {"source": "a calculated one from the Open Quantum Materials Database", "space_group": "I4mm", "cell": {"a": 3.031, "c": 14.795}, "sites": [["V", "2a", 0, 0, 0], ["V", "2a", 0, 0, 0.1883], ["V", "2a", 0, 0, 0.59], ["Ni", "2a", 0, 0, 0.7716], ["Au", "2a", 0, 0, 0.3852]]}}, "run_times": {"relaxation_and_ground_state": ["The learned potential PET-OMat, first guess at the structure, which DFT may not use (5 atoms): 8 s on 4 vCPUs (AMD EPYC).", "Our DFT code, r²SCAN single point, 11 runs: from 7 s (5 atoms, 675 k-points, light settings) to 36 s (10 atoms, 392 k-points, spin-polarised, light settings) on 4 vCPUs (AMD EPYC), summing to 2.7 min.", "Our DFT code, r²SCAN single point, 3 runs (10 atoms, spin-polarised): from 11 s (400 k-points, light settings) to 24 s (800 k-points) on 16 vCPUs (AMD EPYC), summing to 51 s.", "Our DFT code, r²SCAN relaxation, 2 runs (5 atoms, 576 k-points, 6 steps): 13 to 16 s each on 4 vCPUs (AMD EPYC).", "Our DFT code, r²SCAN relaxation, 2 runs: 11 s (5 atoms, 1,600 k-points, 7 steps) and 33 s (10 atoms, 280 k-points, spin-polarised, 6 steps) on 16 vCPUs (AMD EPYC).", "Our DFT code, r²SCAN single point with band energies (10 atoms, 800 k-points, bands at 286 k-points, spin-polarised): 45 s on 16 vCPUs (AMD EPYC).", "Our DFT code, r²SCAN single point with density of states (10 atoms, 189 k-points, 1,512-point k-mesh for the density of states, spin-polarised): 24 s on 16 vCPUs (AMD EPYC).", "Our DFT code, r²SCAN+SOC single point with density of states (10 atoms, 189 k-points, 1,512-point k-mesh for the density of states): 60 s on 16 vCPUs (AMD EPYC).", "Together these used 73 vCPU-minutes."]}}